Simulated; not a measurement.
{"formula": "Bi2AuNpO8", "space_group": "P-1", "property": "refractive index and optical absorption", "method": {"name": "r²SCAN by independent particles, moved to HSE06's gap, without excitons, local fields, phonons or spin–orbit coupling", "program": "dft", "known_error": "In our tests on 54 crystals with direct gaps over 1.2 eV, it missed the refractive index measured below the gap by 3% on average, while Abbe numbers were about a quarter too high, and absorption near the edge was often only half the measured."}, "notes": ["The onsets share the error of HSE06's gap. In our three tests on gaps that end in an empty f level, HSE06 without spin–orbit coupling lay 0 to 1.1 eV above the measured optical gap.", "Coordinates of k are in the reciprocal axes of the conventional cell.", "The remaining notes are on the crystal's structure and ground state.", "Where empty 5f levels set the gap, that in r²SCAN can be far narrower than a hybrid functional's, and we haven't tested it against measurement."], "caution": "Some of these results are doubtful; see the notes after them.", "structure": {"cell": {"a": 4.749, "b": 5.058, "c": 7.483, "alpha": 86.36, "beta": 90.44, "gamma": 85.11}, "sites": [["Bi", "2i", 0.4285, 0.4741, 0.7662], ["Au", "1a", 0, 0, 0], ["Np", "1b", 0, 0, 0.5], ["O", "2i", 0.1072, 0.2919, 0.3606], ["O", "2i", 0.1893, 0.1238, 0.7759], ["O", "2i", 0.2792, 0.6797, 0.0212], ["O", "2i", 0.3401, 0.7907, 0.4437]], "relaxed_in": "r²SCAN", "starting_structure": "a calculated one from the Alexandria database"}, "values": {"refractive_index_at_long_wavelengths": 2.36, "electronic_permittivity": 5.58, "refractive_index_at_589_nm": 2.49, "refractive_index_at_589_nm_by_polarisation": {"at 50° from c": 2.21, "at 41° from c": 2.58, "at 46° from b": 2.67}, "birefringence_at_long_wavelengths": 0.4, "birefringence_at_589_nm": 0.461, "abbe_number": null, "onset_of_direct_absorption_at_1_per_μm_eV": 2.54, "onset_above_band_gap_eV": 0.35, "onset_of_direct_absorption_at_10_per_μm_eV": 3.33, "direct_absorption_at_589_nm_per_μm": 0, "efficiency_of_an_ideal_solar_cell_0.5_μm_thick_by_direct_absorption_percent": 9.4}, "ground_state": {"method": "r²SCAN", "program": "dft", "energy_above_hull_meV_per_atom": 50, "magnetic_order": "none"}, "notes_on_the_results": {"notes": ["Every transition is moved up by 1.53 eV, which makes the least direct gap 2.34 eV, as in HSE06. The band gap in HSE06 is 2.19 eV, and without phonons nothing is absorbed between the two.", "The transition across r²SCAN's least direct gap, at a point near k = (0.32, 0.52, 0.23), is forbidden or nearly so: its Kane energy 2|p|²/m is under 0.01 eV. No transition at that point up to 3.0 eV higher has a mean Kane energy of 1 eV.", "Some polarisation reaches 1 per μm at 2.44 eV, and at 3.22 eV all of them do, a spread of 0.78 eV. The first polarisation lies at 40° from b and the last at 44° from b, 84° apart.", "Up to 9 eV, the mean ε₂, smoothed by 0.1 eV, has peaks of 4.1 at 4.4 eV, 6.5 at 7.1 eV and 6.5 at 7.9 eV.", "The mean index rises by 0.1291 from 656 to 486 nm, for an Abbe number of 11.6, which doesn't count, since the crystal absorbs at or near those wavelengths.", "Sunlight (AM1.5G) offers 10.8 mA/cm² above the band gap of 2.19 eV, of which a film 500 nm thick on a mirror, with no reflection at its front, absorbs 5.5 by direct transitions. With only the radiative loss of a perfect absorber with that gap, a film's efficiency would be 9.4%. That is as uncertain as the absorption near the edge.", "The shift exceeds the gap that it corrects, so the strength of the absorption near the edge is uncertain. With an empty 5f shell, the real absorption can begin far under HSE06's gap. UO₃'s begins about 1 eV under it (Wei et al., Chem. Sci. 16, 6744, 2025), and uranyl salts absorb from 2.5 eV (Skrodzki et al., Sci. Rep. 8, 11629, 2018), though our HSE06 gives UO₂F₂ a gap of 5.0 eV. If p, d or f levels of Bi, Au and Np form a band edge, spin–orbit coupling mixes them, which can brighten a weak or forbidden transition, though not one that parity forbids, and can shrink the spread between polarisations. r²SCAN misplaces the f levels of Np, so the transitions from or to them are unreliable.", "Spin–orbit coupling, which is left out, narrows the least direct gap by 0.18 eV, and may move the onsets by as much."]}, "run_times": {"this_property": ["HSE06 single point with band energies (12 atoms, 90 k-points, bands at 9 k-points): 3.6 min on 16 vCPUs (Intel Xeon).", "r²SCAN single point with independent-particle optics, 2 runs (12 atoms, 192 k-points): 39 s (1 k-point for the optics, 29 empty bands) and 4.5 min (50 empty bands, k·p interpolation between the k-points) on 16 vCPUs (Intel Xeon).", "Together these used 2.3 vCPU-hours."]}}